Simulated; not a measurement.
{"formula": "CoInF6", "space_group": "P-1", "property": "band gap", "method": {"name": "HSE06, without phonons or spin–orbit coupling", "program": "dft", "known_error": "In our tests on 44 magnetic insulators of 3d metals, HSE06 missed the measured gap, mostly an edge of absorption, by 0.7 eV on average, and was usually too wide."}, "notes": ["Whether the gap is direct is judged in the zone of the magnetic cell, which is twice as large as the crystal's primitive cell and folds its bands.", "Excitations within a partly filled d shell can absorb light far below this gap.", "HSE06 with spin–orbit coupling isn't set up here for magnets.", "Spin–orbit coupling, which is left out, may change this gap.", "The remaining notes are on the crystal's structure and ground state.", "r²SCAN+U can choose the wrong magnetic order, or give one to a crystal that really has none.", "With a U, an order of the d orbitals can distort a crystal far more than it really does."], "values": {"band_gap_eV": 4.0, "gap_type": "indirect, but nearly direct", "least_direct_gap_eV": 4.01, "band_gap_with_spin_orbit_eV": null, "sizes_of_the_largest_moments_within_atomic_spheres_μB": {"Co": 3.23}}, "structure": {"cell": {"a": 5.057, "b": 5.074, "c": 5.489, "alpha": 63.19, "beta": 62.9, "gamma": 60.79}, "sites": [["Co", "1a", 0, 0, 0], ["In", "1h", 0.5, 0.5, 0.5], ["F", "2i", 0.1019, 0.3712, 0.763], ["F", "2i", 0.2325, 0.8929, 0.2428], ["F", "2i", 0.3776, 0.7639, 0.7572]], "relaxed_in": "r²SCAN+U (U = 2.3 eV on Co)", "starting_structure": "a calculated one, made by putting other elements into a structure from the Materials Project or the Crystallography Open Database and relaxing it with the learned potential PET-OMat"}, "ground_state": {"method": "r²SCAN+U", "program": "dft", "energy_above_hull_meV_per_atom": 9, "band_gap_eV": 2.38, "magnetic_order": "antiferromagnetic"}, "notes_on_the_results": {"notes": ["The remaining notes are on the crystal's structure and ground state.", "The crystal's relaxation began in space group R-3 with 8 atoms in the primitive cell, and didn't keep that symmetry."]}, "run_times": {"this_property": ["HSE06 single point (16 atoms, 32 k-points, spin-polarised): 39 s on 16 vCPUs (AMD EPYC)."]}}